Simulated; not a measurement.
{"formula": "LaCuO2", "space_group": "R-3m", "property": "the optical frequencies, with the atoms that move in each", "method": {"name": "lattice dynamics at Γ, starting from the crystal as relaxed in rev-vdW-DF2", "program": "VASP 6.6.1", "run_in": "rev-vdW-DF2", "as_run": ["VASP calculated the vibrations at Γ from displacements in rev-vdW-DF2, for the relaxed crystal."], "in_general": "The harmonic frequencies at the zone centre of the primitive cell are calculated in the ground state's own method and magnetic order, for a metal or an insulator. They leave out the longitudinal shift, anharmonicity and the rest of the zone, so they can't show that a crystal is stable. Against 15 or more crystals' measurements, r²SCAN's and HSE06's highest frequency was typically 2 or 3% off, more if soft. Our DFT code gives the force constants, or VASP the forces on displaced atoms, from which our own scripts take them. The scripts impose the crystal's symmetry and the acoustic sum rule, and find the modes."}, "notes": ["VASP calculated the vibrations at Γ from displacements in rev-vdW-DF2, for the relaxed crystal."], "values": {"lowest_optical_vibration_at_Γ_in_cm⁻¹": 111, "highest_vibration_at_Γ_without_the_longitudinal_shift_in_cm⁻¹": 632}, "structure": {"cell": {"a": 3.841, "c": 16.984}, "sites": [["La", "3a", 0, 0, 0], ["Cu", "3b", 0, 0, 0.5], ["O", "6c", 0, 0, 0.3935]], "relaxed_in": "rev-vdW-DF2", "starting_structure": "a measured one from the Crystallography Open Database"}, "notes_on_the_results": {"notes": ["Optical vibrations at Γ in cm⁻¹, each with the element that has the largest share of its kinetic energy: 111 (×2, 69% Cu), 193 (43% Cu), 279 (×2, 86% O), 298 (×2, 100% O), 600 (70% O), 632 (100% O). In a polar crystal these are the transverse frequencies.", "Each element's frequency in cm⁻¹, if one of its atoms moved in every primitive cell, all in step, with the other atoms held, as a root mean square over sites and directions: La 112, Cu 222 and O 402. That leaves out the forces between an atom and its own copies, the nearest 3.8 Å away, so an atom that moved alone could be far faster. The root mean square of all the frequencies at Γ, with the three acoustic ones as zero, is 310 cm⁻¹."]}, "run_times": {"this_calculation": ["VASP, rev-vdW-DF2 forces in one displaced cell for Γ phonons, 6 runs (4 atoms, 196 k-points): 53 to 95 s each on 16 vCPUs, summing to 7.3 min."]}}